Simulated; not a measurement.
{"step": "a step that breaks Ga138–H267 and O266–H269 and forms Ga137–Cl268 and H267–H269, which the search gave in place of Ga–H + HCl → Ga–Cl + H₂", "site": "a dangling bond on Ga, backed by three N", "place": "0.7 Å into the GaN from interface 1, the Ga face, (0001), of GaN under SiO₂", "stack": "SiO₂ on the polar faces of GaN", "model": "The clean cell has 266 atoms and is 11.5 × 11.5 Å in the plane. It repeats 12 Å of GaN and 13 Å of amorphous SiO₂, with no vacuum. In the plane the GaN has r²SCAN's lattice constant (a = 3.184 Å). The film is one small, fully bonded network of about 2.3 g/cm³, which stands in for the glass. Interface 1 has 12 Ga–O bonds to the film. Interface 2 has seven N–Si and four N–Ga bonds to the film, with four Ga atoms in the film beside it. Both faces' bonding was chosen by counting electrons, to fill every bond and to offset the crystal's polarisation. The cell has one threefold Ga atom and three threefold O atoms. The cell is one of 48 networks that were annealed by switching bonds under a model of springs, with six H atoms on chosen sorts of site. The learned potential PET-MAD relaxed the lowest, and r²SCAN chose among eight for a low energy, a clean gap, a small field in the channel and a usual density. The cell was aged until 47 anneals and pushes with PET-MAD proposed nothing that r²SCAN put 0.01 eV lower. r²SCAN then relaxed its atoms and its period. A real interface has many local structures, and this is only one.", "method": "Plane-wave PAW DFT in our DFT code, with waves that fade out about a cutoff of 510 eV and end at 561, the one k-point (¼, ¼, ¼) and 0.01 eV of Gaussian smearing. A model of springs sketched routes for this step, with its possible partners and the sides from which they meet. PET-MAD and another learned potential followed those, and proposed 2 routes. The meta-GGA r²SCAN took a single point at each one's top, and relaxed the ends of each, with all atoms free in a fixed lattice. It ran a climbing-image nudged elastic band of five inner images on 1 of them. That path dipped under an end, so it was run again from the dip. The screened hybrid HSE06 then relaxed that route's ends and band again. The values in the double range-separated hybrid HISS are single points on HSE06's structures. The values in r²SCAN+rVV10 and the GGA RPBE are single points on r²SCAN's structures. The periodic images of each stage's fitted dipole are removed by this study's own model of layered dielectrics. Every functional's start, top and end were solved with a search for lower electronic states. This is one step at one site of one model, and another mechanism can be lower. The energies have no vibrations, tunnelling or temperature.", "known_errors": "Against 10 measured activation energies of H₂'s reaction with dangling bonds and of the H's loss, with zero-point terms, HSE06 was 0.35 eV off on average (16% of their size). That missed our marks, but beat predicting no change between like cases. The others' mean misses were: HISS 0.36 eV (17%), r²SCAN 0.39 eV (18%). At the Si and Ge of a channel, its barriers counted from H₂ in the gas were on average 0.33 eV too low (21%), and its energies to free an H atom 0.48 eV too high (18%). Some of the measured barriers count from H₂ dissolved in the oxide, which could move that first error by 0.1 eV (6%) either way. Those are all in Si, SiGe, SiC or SiO₂, and no other material's, passivant's or step's energy was checked. In 162 cases drawn at random, a wider search from another seed found a top over 0.1 eV lower in r²SCAN for 11, by up to 1.05 eV (65% of its barrier). In 124 cases, VASP's r²SCAN barrier on the same structures differed by 0.01 eV on average (0.9%).", "notes": ["The path was begun for the named step, so a more direct one between these ends can be much lower.", "In HSE06 and r²SCAN the step between the relaxed ends differs from its name, as O266–H269 also breaks and Cl268–H269 is parted at both ends."], "conventions": "The reaction energy is the end's less the start's. Each is this route's own local minimum, with the reactants or the products side by side, and their lowest form can lie well under it. Atoms keep their numbers in the clean stack, but for added ones and the site's own H, which follow those, and z runs across the layers. Each near atom is given in one periodic image, so a bond may cross the cell's edge. An IAO charge is an atom's charge in our DFT code's intrinsic atomic orbitals.", "bonds_in_HSE06": {"broken": ["Ga138–H267", "O266–H269"], "formed": ["Ga137–Cl268", "H267–H269"]}, "barrier_eV": {"HSE06": 0.45, "HISS": 0.47, "r²SCAN": 0.41, "r²SCAN+rVV10": 0.41, "RPBE": 0.42}, "reverse_barrier_eV": {"HSE06": 0.54, "HISS": 0.54, "r²SCAN": 0.55, "r²SCAN+rVV10": 0.55, "RPBE": 0.5}, "reaction_energy_eV": {"HSE06": -0.09, "HISS": -0.07, "r²SCAN": -0.14, "r²SCAN+rVV10": -0.14, "RPBE": -0.08}, "eV over the neutral passivated site alone and HCl in the gas": {"start": {"HSE06": -0.2, "HISS": -0.33, "r²SCAN": -0.43, "r²SCAN+rVV10": -0.75, "RPBE": 0.42}, "top": {"HSE06": 0.26, "HISS": 0.14, "r²SCAN": -0.02, "r²SCAN+rVV10": -0.34, "RPBE": 0.84}, "end": {"HSE06": -0.29, "HISS": -0.41, "r²SCAN": -0.57, "r²SCAN+rVV10": -0.89, "RPBE": 0.34}}, "agreement_of_the_functionals": {"spread_of_the_barrier": "0.06 eV, or 13% of HSE06's barrier", "all_give_the_reaction_energy_one_sign": true}, "paths": {"HSE06": {"distance_along_it_angstrom": [0.0, 0.67, 1.47, 2.09, 2.78, 3.29, 3.79], "uncorrected_energy_eV": [0.0, 0.17, 0.44, 0.37, 0.04, -0.07, -0.1], "lengths_angstrom": {"Ga137–Cl268": [2.97, 3.16, 3.25, 3.16, 2.99, 2.82, 2.64], "Ga138–H267": [1.53, 1.53, 1.55, 1.63, 1.87, 1.95, 1.99], "Ga138–Cl268": [3.47, 3.62, 3.63, 3.47, 3.53, 3.45, 3.37], "O266–H269": [1.01, 1.14, 1.95, 2.27, 2.34, 2.34, 2.32], "H267–H269": [2.23, 2.14, 1.69, 1.1, 0.79, 0.78, 0.77], "Cl268–H269": [1.83, 1.61, 1.32, 1.47, 2.02, 2.25, 2.38]}}, "r²SCAN": {"distance_along_it_angstrom": [0.0, 0.6, 1.3, 1.87, 2.46, 3.11, 3.61], "uncorrected_energy_eV": [0.0, 0.21, 0.4, 0.31, 0.04, -0.12, -0.14], "lengths_angstrom": {"Ga137–Cl268": [2.97, 3.16, 3.23, 3.14, 3.0, 2.82, 2.64], "Ga138–H267": [1.53, 1.52, 1.54, 1.62, 1.83, 1.95, 1.99], "Ga138–Cl268": [3.49, 3.62, 3.63, 3.49, 3.53, 3.47, 3.39], "O266–H269": [1.03, 1.24, 1.94, 2.24, 2.33, 2.34, 2.31], "H267–H269": [2.23, 2.12, 1.7, 1.14, 0.81, 0.77, 0.77], "Cl268–H269": [1.81, 1.53, 1.32, 1.46, 1.94, 2.27, 2.4]}}}, "hydrogen's_vibrations_in_r²SCAN": {"moving_atoms_with_all_others_held": ["H267", "H269"], "harmonic_modes_per_cm": {"start": [549, 657, 702, 1319, 2136, 2561], "top": ["155i", 592, 666, 729, 2021, 2348], "end": [245, 411, 494, 845, 1003, 3961]}, "zero_point_energy_to_add_eV": {"barrier": {"H": -0.097, "D": -0.069}, "reverse_barrier": {"H": -0.037, "D": -0.026}, "reaction_energy": {"H": -0.06, "D": -0.042}}}, "rates": {"about": "Estimates as (kT/h) exp(−barrier/kT), with any zero-point term above, and with no entropy or tunnelling. They are for atoms that already lie as at that end, so the supply of a reactant isn't in them. A barrier under 0.15 eV has none, nor has a path with no top between its ends, or an end that is held or that lies over a dip. The isotope ratio is from the harmonic partition functions of the modes above. An error of 0.1 eV is a factor of 18 at 125 °C, and of 6 at 400 °C.", "forward at 125 °C": {"log10_per_second": {"HSE06": 8.5, "HISS": 8.2, "r²SCAN": 9.0, "r²SCAN+rVV10": 9.0, "RPBE": 8.8}, "spread_in_decades": 0.8, "rate_over_that_with_D_for_every_moving_H": 2.4}, "forward at 400 °C": {"log10_per_second": {"HSE06": 10.5, "HISS": 10.4, "r²SCAN": 10.8, "r²SCAN+rVV10": 10.8, "RPBE": 10.7}, "spread_in_decades": 0.4, "rate_over_that_with_D_for_every_moving_H": 1.8}, "reverse at 125 °C": {"log10_per_second": {"HSE06": 6.6, "HISS": 6.6, "r²SCAN": 6.4, "r²SCAN+rVV10": 6.4, "RPBE": 7.1}, "spread_in_decades": 0.7, "rate_over_that_with_D_for_every_moving_H": 2.0}, "reverse at 400 °C": {"log10_per_second": {"HSE06": 9.4, "HISS": 9.4, "r²SCAN": 9.3, "r²SCAN+rVV10": 9.3, "RPBE": 9.7}, "spread_in_decades": 0.4, "rate_over_that_with_D_for_every_moving_H": 1.8}}, "electrons_in_HSE06": {"gap of GaN, eV": 3.21, "start": {"iao_charges": {"H267": -0.15, "Cl268": -0.23, "H269": 0.37, "Ga138": 0.66}}, "top": {"iao_charges": {"H267": -0.15, "Cl268": 0.07, "H269": 0.24, "Ga138": 0.67}}, "end": {"iao_charges": {"H267": 0.09, "Cl268": -0.18, "H269": 0.07, "Ga138": 0.88}}}, "ends_in_HSE06": {"start": [{"atom": "H267", "bonds_angstrom": {"Ga138": 1.532}}, {"atom": "Cl268", "bonds_angstrom": {"Ga136": 2.307}}, {"atom": "H269", "bonds_angstrom": {"O266": 1.013}}, {"atom": "Ga138", "bonds_angstrom": {"H267": 1.532, "N125": 1.953, "N124": 1.968, "N122": 1.97}, "bond_angles_degrees": [105.3, 106.8, 107.0, 110.9, 111.6, 115.2]}], "end": [{"atom": "H267", "bonds_angstrom": {"H269": 0.771}}, {"atom": "Cl268", "bonds_angstrom": {"Ga136": 2.265, "Ga137": 2.644}, "bond_angles_degrees": [77.2]}, {"atom": "H269", "bonds_angstrom": {"H267": 0.771}}, {"atom": "Ga138", "bonds_angstrom": {"N124": 1.88, "N125": 1.883, "N122": 1.896}, "bond_angles_degrees": [113.8, 114.5, 119.7]}]}, "near_atoms_in_HSE06_angstrom": {"start": {"H269": [0.58, -0.09, 0.8], "Cl268": [-0.59, -1.08, -0.19], "H267": [0.59, 1.63, -0.62], "O266": [1.21, 0.44, 1.39], "O226": [-1.27, 1.03, 1.94], "Si198": [0.2, 1.65, 2.13], "Ga138": [0.55, 1.54, -2.15], "O151": [2.79, -0.31, -0.65], "Si191": [2.85, -0.04, 0.92], "Ga136": [-1.58, -0.83, -2.26], "Ga137": [1.45, -1.51, -2.31], "N122": [-1.24, 1.01, -2.78], "O259": [0.57, 3.05, 1.46], "N121": [-0.29, -2.17, -2.83], "N124": [1.79, 0.24, -2.94], "O245": [3.14, -1.28, 1.88], "O153": [-3.16, -2.64, -0.47], "Ga140": [3.54, 0.62, -2.18], "N125": [1.06, 3.3, -2.83], "H155": [-0.46, 4.42, -0.62], "O229": [2.55, 3.93, -0.09], "Si197": [1.72, 4.23, 1.26], "Ga141": [-0.29, 4.51, -2.14], "Ga107": [-1.2, 0.99, -4.76], "Ga143": [2.72, 3.79, -1.93], "Ga109": [1.86, 0.23, -4.84], "N93": [0.55, 1.52, -5.42], "Ga110": [1.04, 3.29, -4.75]}, "top, those over 0.1 Å from the start": {"H269": [0.0, 0.0, 0.0], "Cl268": [-0.8, -1.05, -0.04], "H267": [0.52, 1.48, -0.63], "O151": [2.66, -0.39, -0.68], "Si191": [2.72, -0.04, 0.92], "Ga137": [1.56, -1.46, -2.24], "N121": [-0.22, -2.12, -2.75]}, "end, those over 0.1 Å from the start": {"H269": [0.47, 1.32, -0.53], "Cl268": [-0.41, -0.88, -0.3], "H267": [0.57, 2.08, -0.56], "O266": [1.35, 0.55, 1.47], "Si198": [0.26, 1.55, 2.13], "Ga138": [0.52, 1.53, -2.47], "Ga137": [1.42, -1.47, -2.12], "O229": [2.47, 3.83, -0.09]}}, "run_times": ["r²SCAN relaxation in our DFT code (266 atoms): 59 s on 16 vCPUs (AMD EPYC).", "r²SCAN single point with a search for lower states in our DFT code, 5 runs (266 to 268 atoms): 167 to 513 s each on 16 vCPUs (AMD EPYC, Intel Xeon, Intel Xeon 6975P-C).", "sketches of the reaction's routes from a model of springs: 4 s on 2 vCPUs (AMD EPYC).", "searches for saddles and their ends with a learned potential, and not DFT (268 atoms): 53 s on one shared H100.", "r²SCAN single point in our DFT code, 2 runs (268 atoms): 68 to 74 s each on 16 vCPUs (Intel Xeon, Intel Xeon 6975P-C).", "r²SCAN relaxation of a reaction's end in our DFT code, 7 runs (266 to 268 atoms): 153 to 381 s each on 16 vCPUs (AMD EPYC, Intel Xeon, Intel Xeon 6975P-C).", "search of the reaction's routes with the learned potential PET-MAD (268 atoms): 891 s on 16 vCPUs (AMD EPYC).", "r²SCAN elastic band in our DFT code, 2 runs (268 atoms): 1,519 to 3,075 s each on 16 vCPUs (AMD EPYC, Intel Xeon).", "HSE06 relaxation in our DFT code (266 atoms): 371 s on 16 vCPUs (AMD EPYC).", "HSE06 single point with a search for lower states in our DFT code (266 atoms): 41 s on one H200.", "HSE06 relaxation of a reaction's end in our DFT code, 3 runs (266 to 268 atoms): 338 to 808 s each on 16 vCPUs (AMD EPYC, Intel Xeon).", "HSE06 elastic band in our DFT code (268 atoms): 2,877 s on 32 vCPUs (AMD EPYC).", "HSE06 single point with a search for lower states in our DFT code, 3 runs (268 atoms): 41 to 42 s each on one H100.", "HSE06 single point with a search for lower states in our DFT code (266 atoms): 921 s on 32 vCPUs (Intel Xeon).", "HISS single point with a search for lower states in our DFT code, 3 runs (268 atoms): 56 to 59 s each on one H100.", "HISS single point with a search for lower states in our DFT code (266 atoms): 93 s on one H200.", "HISS single point with a search for lower states in our DFT code (266 atoms): 1,177 s on 32 vCPUs (Intel Xeon).", "RPBE single point with a search for lower states in our DFT code, 5 runs (266 to 268 atoms): 115 to 668 s each on 16 vCPUs (AMD EPYC, Intel Xeon).", "r²SCAN+rVV10 single point with a search for lower states in our DFT code, 5 runs (266 to 268 atoms): 140 to 307 s each on 16 vCPUs (AMD EPYC, Intel Xeon).", "r²SCAN displacements of hydrogen in our DFT code, 3 runs (268 atoms): 500 to 1,206 s each on 16 vCPUs (Intel Xeon)."]}